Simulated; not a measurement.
{"formula": "SrCaF4", "space_group": "R-3m", "property": "phonon spectrum", "method": {"name": "harmonic phonons by finite displacements in r²SCAN", "program": "The DFT code for the forces and phonopy 4.13 for the interpolation, with our own scripts for the force constants and sums", "known_error": "In our tests of r²SCAN on insulators without moments, the highest optical frequency at Γ, without any longitudinal shift, was typically 1.3% from the measured one (91 crystals) and the entropy at 298 K 1.2% (62), with nine in ten within about 6 and 4%, but one soft polar mode was 30% too low."}, "notes": ["The force constants are from frozen waves at 8 distinct wavevectors, on a superlattice that is at least 15 Å across.", "The LO–TO splitting is from Born charges and ε∞ found by perturbation theory with r²SCAN.", "The optical frequencies at Γ are without the shift of the longitudinal modes.", "The sums over the modes are given whether or not the crystal survives to each temperature, and leave out anharmonicity and thermal expansion.", "An instability between the calculated wavevectors could be missed, as could a weak one to a uniform strain.", "The Debye temperature is that of a Debye spectrum with the same mean frequency, and can lie far from the usual one, which rests on the sound waves.", "The dispersion's lines are in the reciprocal axes of the conventional cell, and run from Γ up to the wave that doubles the primitive cell. A point with * is interpolated, which is least sure for the lowest branches, and can make a real mode imaginary. At ζ = 0 the longitudinal modes have their shift for that direction.", "Wavevectors q are in the reciprocal axes of the conventional cell.", "The remaining notes are on the crystal's structure and ground state.", "The gap of a halide in r²SCAN is typically 25 to 35% too narrow, by our tests."], "structure": {"cell": {"a": 3.979, "c": 19.408}, "sites": [["Sr", "3a", 0, 0, 0], ["Ca", "3b", 0, 0, 0.5], ["F", "6c", 0, 0, 0.1292], ["F", "6c", 0, 0, 0.3794]], "relaxed_in": "r²SCAN", "starting_structure": "a calculated one from the Alexandria database"}, "values": {"has_imaginary_modes": false, "highest_frequency_cm-1": 443, "optical_frequencies_at_gamma_cm-1": [118, 118, 210, 216, 216, 266, 266, 269, 271, 271, 304, 307, 307, 315, 329], "highest_longitudinal_frequency_at_gamma_cm-1": 443, "frequencies_at_zone_boundary_cm-1": {"q = (0, 0, 3/2)": [72, 72, 92, 92, 129, 166, 216, 216, 256, 256, 292, 293, 293, 296, 296, 299, 375, 430], "q = (1/2, 0, 1/2)": [105, 132, 153, 159, 189, 190, 195, 208, 222, 236, 244, 274, 298, 301, 309, 313, 360, 371], "q = (0, 1/2, 1)": [105, 105, 139, 158, 161, 171, 189, 225, 257, 260, 270, 274, 282, 311, 312, 320, 325, 374]}, "dispersion_cm-1": {"(ζ, 0, 0)": {"ζ = 0": [0, 0, 0, 118, 118, 210, 216, 258, 266, 266, 269, 271, 304, 307, 307, 315, 329, 425], "ζ = 3/8*": [93, 107, 150, 151, 179, 191, 192, 208, 241, 244, 258, 274, 297, 301, 304, 312, 362, 377], "ζ = 3/4": [81, 85, 125, 128, 167, 194, 205, 216, 233, 255, 258, 268, 276, 309, 309, 317, 367, 410], "ζ = 9/8*": [63, 69, 107, 108, 127, 191, 212, 215, 252, 254, 265, 292, 294, 299, 303, 309, 373, 421], "ζ = 3/2": [105, 105, 139, 158, 161, 171, 189, 225, 257, 260, 270, 274, 282, 311, 312, 320, 325, 374]}, "(ζ, ζ, 0)": {"ζ = 0": [0, 0, 0, 118, 118, 210, 216, 258, 266, 266, 269, 271, 304, 307, 307, 315, 329, 425], "ζ = 1/6*": [82, 87, 143, 144, 169, 179, 205, 210, 237, 264, 271, 277, 285, 285, 312, 323, 355, 393], "ζ = 1/4": [110, 122, 150, 164, 169, 183, 204, 223, 231, 257, 258, 264, 273, 282, 319, 328, 358, 365], "ζ = 1/3*": [117, 142, 147, 161, 174, 189, 217, 217, 231, 234, 250, 267, 276, 297, 317, 325, 355, 356], "ζ = 1/2": [105, 105, 139, 158, 161, 171, 189, 225, 257, 260, 270, 274, 282, 311, 312, 320, 325, 374]}, "(0, 0, ζ)": {"ζ = 0": [0, 0, 0, 118, 118, 216, 216, 230, 266, 266, 271, 271, 304, 306, 307, 307, 329, 443], "ζ = 3/8*": [22, 22, 38, 116, 116, 216, 216, 224, 262, 262, 276, 276, 297, 306, 306, 307, 339, 442], "ζ = 3/4*": [43, 43, 74, 109, 109, 206, 216, 216, 258, 258, 283, 283, 291, 303, 303, 305, 356, 438], "ζ = 9/8*": [61, 61, 99, 99, 108, 183, 216, 216, 256, 256, 289, 289, 291, 299, 299, 302, 370, 433], "ζ = 3/2": [72, 72, 92, 92, 129, 166, 216, 216, 256, 256, 292, 293, 293, 296, 296, 299, 375, 430]}}, "density_of_states": {"bin_width_cm-1": 25, "percent_of_modes": [0, 0, 1, 3, 7, 7, 7, 9, 9, 8, 11, 10, 14, 1, 6, 3, 1, 0]}, "mean_frequency_cm-1": 235, "mean_frequency_by_element_cm-1": {"Sr": 157, "Ca": 213, "F": 260}, "debye_temperature_of_the_mean_frequency_K": 451, "widest_gap_cm-1": 0, "zero_point_energy_meV_per_atom": 43.7, "vibrational_free_energy_meV_per_atom": {"50 K": 44, "100 K": 42, "200 K": 30, "298 K": 8, "600 K": -99, "1000 K": -300}, "vibrational_entropy_J_per_K_mol_atoms": {"50 K": 1.3, "100 K": 6.0, "200 K": 16.8, "298 K": 25.2, "600 K": 41.6, "1000 K": 54.1}, "isochoric_heat_capacity_J_per_K_mol_atoms": {"50 K": 3.3, "100 K": 11.1, "200 K": 19.5, "298 K": 22.2, "600 K": 24.2, "1000 K": 24.7}, "isochoric_specific_heat_at_298_K_J_per_g_K": 0.654, "mean_on_site_force_constant_N_per_m": {"Sr": 153, "Ca": 121, "F": 82}, "rms_displacement_along_one_axis_at_298_K_Å": {"Sr": 0.08, "Ca": 0.086, "F": 0.1}, "rms_displacement_along_one_axis_at_0_K_Å": {"Sr": 0.039, "Ca": 0.048, "F": 0.062}, "rms_displacement_by_axis_at_298_K_Å": {"Sr": {"c": 0.083, "perpendicular to c": 0.079}, "Ca": {"c": 0.08, "perpendicular to c": 0.089}, "F": {"c": 0.098, "perpendicular to c": 0.101}}}, "measured": ["Measured on Ca0.5Sr0.5F2 (alloy, Fm-3m): Debye temperature 346 K (diffraction, X-ray Debye-Waller factor)."], "ground_state": {"method": "r²SCAN", "program": "dft", "energy_above_hull_meV_per_atom": 15, "magnetic_order": "none"}, "notes_on_the_results": {"notes": ["The zone's boundary is listed only where a wave doubles the cell. The softest mode there has 77% of its kinetic energy on Sr and 23% on F, and moves the atoms mostly perpendicular to c. Sr moves furthest.", "The spectrum has no gap wider than 6 cm⁻¹."]}, "run_times": {"this_property": ["r²SCAN single point, 48 runs: from 6 s (6 atoms, 128 k-points) to 33 s (24 atoms, 32 k-points) on 4 vCPUs (AMD EPYC), summing to 16 min.", "r²SCAN DFPT permittivity and Born charges with their ground state (6 atoms, 108 k-points, further k-points of its own for the field's response): 12 s on 4 vCPUs (AMD EPYC).", "phonopy, phonon spectrum and thermal properties from given force constants (6 atoms): 3 s on 4 vCPUs (AMD EPYC).", "phonopy, phonon density of states from given force constants (6 atoms): 2 s on 4 vCPUs (AMD EPYC).", "phonopy, phonon dispersion from given force constants (6 atoms): 2 s on 4 vCPUs (AMD EPYC).", "Together these used 67 vCPU-minutes."]}}